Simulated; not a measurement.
{"formula": "Bi2ZnS4", "space_group": "C2/m", "property": "orbital make-up of the electronic states", "method": {"name": "r²SCAN, with Löwdin's projections of the states", "program": "our DFT code", "known_error": "In our tests on 61 crystals, our DFT code and VASP agreed within 0.05 eV on a centre and 1 point on a share nine times in ten, but another choice of orbitals often changes a share by 10 to 60% of itself, and typically moves a centre by 0.1 eV, or by 0.3 for an early metal's d and 0.7 for a metal's p."}, "notes": ["Our DFT code projects the states on free atoms' orbitals, made orthogonal by Löwdin's method, and our own script averages over energy, so counts and shares are approximate.", "A shell's centre is the mean energy of the middle 80% of its filled states, over all its element's atoms, and its marks are the means around their 10% and 90% points. Its count includes its share of the bonds, so a formally empty shell has one too.", "In our tests against measurement (in arXiv:1505.05245 and arXiv:2007.11150), r²SCAN put the d states of Zn and Cd 1.6 to 3.2 eV too high.", "Energies are from the valence-band top, and states are counted down to −17 eV. A shell may have gaps between its marks, so its centre is a mean and needn't be a level. Weight in a distant band can pull a mark far out, and the centre too.", "The shares of the highest filled and the lowest empty state are means over any states that are degenerate with them. Those within 0.3 eV can differ, since a flatter band nearby can outweigh that state.", "The rest of the states lies in shells that aren't named, such as most elements' outer s, or in no orbital, as between the atoms. Most metals' empty p shells aren't projected on, so their neighbours' counts and shares take in part of that weight.", "These states are calculated without spin–orbit coupling, which would split Bi 6p.", "The remaining notes are on the crystal's structure and ground state.", "Without spin–orbit coupling, the gap in r²SCAN of a compound of Pb, Bi or Po can be far wider than the real one, as it is in PbTe and Bi₂Te₃.", "With spin–orbit coupling a gap in r²SCAN is usually too narrow, so it needn't be nearer the real one than the gap without."], "structure": {"cell": {"a": 12.78, "b": 3.99, "c": 14.508, "beta": 115.72}, "sites": [["Bi", "4i", 0.2229, 0, 0.3714], ["Bi", "4i", 0.3514, 0, 0.136], ["Zn", "2a", 0, 0, 0], ["Zn", "2c", 0, 0, 0.5], ["S", "4i", 0.0097, 0, 0.1622], ["S", "4i", 0.153, 0, 0.6661], ["S", "4i", 0.335, 0, 0.9515], ["S", "4i", 0.3935, 0, 0.5573]], "relaxed_in": "r²SCAN", "starting_structure": "a calculated one from the Open Quantum Materials Database"}, "values": {"filled_shells": {"Bi 6s": {"electrons_per_atom": 1.9, "centre_eV": -9.99, "lower_mark_eV": -13.6, "upper_mark_eV": -3.4}, "Bi 6p": {"electrons_per_atom": 2.2, "centre_eV": null, "lower_mark_eV": null, "upper_mark_eV": -1.7}, "Zn 3d": {"electrons_per_atom": 10.0, "centre_eV": -6.32, "lower_mark_eV": -6.5, "upper_mark_eV": -6.0}, "S 3p": {"electrons_per_atom": 4.8, "centre_eV": -2.3, "lower_mark_eV": -5.1, "upper_mark_eV": -0.6}}, "shares_within_0.3_eV_of_the_valence_band_top_percent": {"S 3p": 83, "Bi 6s": 10, "Bi 6p": 3, "Zn 3d": 1, "the rest": 2}, "shares_within_0.3_eV_of_the_conduction_band_bottom_percent": {"Bi 6p": 60, "S 3p": 16, "Bi 6s": 1, "the rest": 24}, "shares_of_the_highest_filled_state_percent": {"S 3p": 85, "Bi 6s": 9, "Zn 3d": 2, "Bi 6p": 2, "the rest": 2}, "shares_of_the_lowest_empty_state_percent": {"Bi 6p": 61, "S 3p": 13, "Bi 6s": 1, "the rest": 25}}, "ground_state": {"method": "r²SCAN", "program": "our DFT code", "energy_above_hull_meV_per_atom": 68, "magnetic_order": "none"}, "notes_on_the_results": {"notes": ["Part of Bi 6p lies far down, among the s bands, which pull its lower mark down to −12.2 eV, and can pull its centre too, which comes out at −4.17 eV, so neither is given as a value."]}, "run_times": {"this_property": ["Our DFT code, r²SCAN single point with density of states (14 atoms, 7×7×7 k-mesh, 15×15×15 k-mesh for the density of states): 2.0 min on 16 vCPUs (AMD EPYC)."]}}